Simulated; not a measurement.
{"formula": "SrLa3Cu2O8", "space_group": "Amm2", "property": "plasma frequency and Fermi velocity", "method": {"name": "r²SCAN", "program": "The DFT code and BoltzTraP2 26.3.1", "known_error": "In our tests on 28 metals, its plasma frequencies missed the measured ones by 13% in the median and were mostly too high, most of all in the magnets Fe and FeSn, at 1.7 and 2.6 times the measured."}, "notes": ["BoltzTraP2 interpolated the bands from 484 irreducible k-points. The sums over the Fermi surface are at 300 K, without spin–orbit coupling. The plasma frequency is Drude's, unscreened. All electrons are taken to have one mean free path λ, which isn't calculated. Correlations that make electrons heavier are left out.", "These are the figures of the magnetic order that is given, and can change much with that order.", "The remaining notes are on the crystal's structure and ground state.", "Without a U, r²SCAN can turn an insulating oxide or halide with moments into a metal.", "r²SCAN can give a metal moments that are too large, or that the real one lacks, and can choose the wrong order."], "caution": "Some of these results are doubtful; see the notes after them.", "structure": {"cell": {"a": 5.373, "b": 5.372, "c": 12.912}, "sites": [["Sr", "2a", 0, 0, 0], ["La", "2a", 0, 0, 0.2788], ["La", "2b", 0.5, 0, 0.5034], ["La", "2b", 0.5, 0, 0.7813], ["Cu", "2a", 0, 0, 0.6409], ["Cu", "2b", 0.5, 0, 0.1379], ["O", "2a", 0, 0, 0.4686], ["O", "2a", 0, 0, 0.8039], ["O", "2b", 0.5, 0, 0.3259], ["O", "2b", 0.5, 0, 0.9579], ["O", "8f", 0.2539, 0.2527, 0.6441]], "relaxed_in": "r²SCAN", "starting_structure": "a calculated one from the Materials Project"}, "values": {"plasma_frequency_eV": 0.78, "rms_fermi_velocity_1e5_m_per_s": 2.49, "resistivity_times_mean_free_path_1e-16_ohm_m2": 275, "lowest_plasma_frequency_eV": 0.27, "highest_plasma_frequency_eV": 0.99, "resistivity_times_mean_free_path_along_best_axis_1e-16_ohm_m2": 190, "resistivity_times_mean_free_path_along_worst_axis_1e-16_ohm_m2": 825, "spin_polarisation_of_current_percent": -100}, "ground_state": {"method": "r²SCAN", "program": "dft", "energy_above_hull_meV_per_atom": 9, "magnetic_order": "ferrimagnetic", "kind_of_order_is_decided_in_this_method": false}, "notes_on_the_results": {"notes": ["The plasma frequency is 0.99 eV along a, 0.89 along b and 0.27 along c, with a root mean square of 0.78.", "The resistivity times λ is 190 × 10⁻¹⁶ Ω m² along a, 225 along b and 825 along c, with a harmonic mean of 275.", "The mean plasma frequency is 0.02 eV for the majority spin and 0.78 eV for the minority spin, which add in squares. In these sums the two spins have 0.00 and 0.05 states per eV and atom. With one relaxation time, the current's spin polarisation is 100%, in favour of the minority spin.", "In this method it has few carriers, whose number rests on a slight overlap of the bands, so these figures are only rough.", "The remaining notes are on the crystal's structure and ground state.", "The magnetic order is undecided, since the lowest states are too close to rank with confidence."]}, "run_times": {"this_property": ["r²SCAN single point with band energies, 5 runs (14 atoms, 480 k-points, spin-polarised): from 33 s (bands at 80 k-points) to 85 s (bands at 320 k-points) on 16 vCPUs (AMD EPYC), summing to 5.0 min.", "BoltzTraP2, band interpolation and Boltzmann transport, 3 runs (14 atoms, 4 bands): from 3 s (80 irreducible k-points) to 4 s (207 irreducible k-points) on 4 vCPUs (AMD EPYC), summing to 10 s.", "Together these used 80 vCPU-minutes."]}}